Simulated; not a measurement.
{"formula": "Ba2Ag2TeSF2", "space_group": "P4mm", "property": "Seebeck coefficient against doping and temperature", "of": {"carriers": "holes"}, "method": {"name": "Boltzmann equation at a constant relaxation time, on r²SCAN's bands with spin–orbit coupling", "program": "The DFT code and BoltzTraP2 26.3.1", "known_error": "In our only tests with gaps over 1 eV in r²SCAN, on three oxides and TiCoSb, whose gaps reach 2.2 eV, it fell short of all 14 measured coefficients, typically by a third. Our checks add no k-points between the lines that a note describes, so a value can occasionally be off by several times what they show, above all where many bands cross near an edge, as in a supercell."}, "notes": ["Each mass is that of one parabolic band with as many holes and the same conductivity or Seebeck coefficient.", "While one sign of carrier conducts, the coefficient depends on how the relaxation time changes with energy, and not on its length. The second set of values has scattering in proportion to the density of states, which in doped crystals missed measurements by more, nearly always falling short, and sometimes had the wrong sign.", "Doping only moves the Fermi level in the static crystal's bands, which is crude at 10²¹ per cm³. Phonon drag and polarons are left out, and whether the crystal can be so doped or so heated isn't calculated.", "The remaining notes are on the crystal's structure and ground state.", "r²SCAN puts Cu's and Ag's filled d levels too high, so such a compound's gap is typically 0.6 to 1.1 eV too narrow, and can close.", "With spin–orbit coupling a gap in r²SCAN is usually too narrow, so it needn't be nearer the real one than the gap without."], "caution": "Some of these results are doubtful; see the notes after them.", "values": {"net_doping_per_cm3": [1e+18, 1e+19, 1e+20, 1e+21], "seebeck_coefficient_microvolt_per_K": {"300 K": [510, 313, 126, 47], "600 K": [595, 397, 207, 91], "900 K": [661, 463, 271, 125]}, "seebeck_coefficient_with_scattering_by_density_of_states_microvolt_per_K": {"300 K": [481, 284, 98, 3], "600 K": [549, 351, 157, 23], "900 K": [596, 398, 204, 54]}, "seebeck_coefficient_by_axis_microvolt_per_K": {"a": {"300 K": [511, 313, 126, 47], "600 K": [595, 397, 207, 91], "900 K": [661, 463, 271, 125]}, "c": {"300 K": [408, 208, 15, 92], "600 K": [519, 324, 165, 145], "900 K": [650, 461, 293, 187]}}, "conductivity_over_relaxation_time_1e18_per_ohm_m_s": {"300 K": [0.035, 0.35, 3.2, 20], "600 K": [0.029, 0.29, 2.7, 20], "900 K": [0.025, 0.25, 2.4, 19]}, "conductivity_over_relaxation_time_by_axis_1e18_per_ohm_m_s": {"a": {"300 K": [0.053, 0.52, 4.7, 30], "600 K": [0.043, 0.43, 4.1, 30], "900 K": [0.037, 0.37, 3.6, 29]}, "c": {"300 K": [0.00035, 0.0031, 0.011, 0.078], "600 K": [0.00013, 0.0013, 0.0085, 0.079], "900 K": [9.3e-05, 0.00091, 0.0081, 0.084]}}, "undoped_seebeck_coefficient_microvolt_per_K": {"900 K": -371}, "undoped_seebeck_coefficient_with_scattering_by_density_of_states_microvolt_per_K": {"900 K": -825}, "undoped_seebeck_coefficient_by_axis_microvolt_per_K": {"a": {"900 K": -201}, "c": {"900 K": -1032}}, "undoped_conductivity_over_relaxation_time_1e18_per_ohm_m_s": {"900 K": 0.00018}, "undoped_conductivity_over_relaxation_time_by_axis_1e18_per_ohm_m_s": {"a": {"900 K": 0.00022}, "c": {"900 K": 0.00011}}, "undoped_carriers_of_each_sign_per_cm3": {"900 K": 2200000000000000.0}, "fermi_level_below_the_valence_band_top_eV": {"300 K": [-0.1, -0.03, 0.05, 0.26], "600 K": [-0.24, -0.12, 0.01, 0.24], "900 K": [-0.42, -0.24, -0.05, 0.21]}, "conductivity_mass_in_electron_masses": {"300 K": [0.8, 0.81, 0.89, 1.4], "600 K": [0.97, 0.98, 1.0, 1.4], "900 K": [1.1, 1.1, 1.2, 1.5]}, "seebeck_mass_in_electron_masses": {"300 K": [1.1, 1.1, 1.0, 1.6], "600 K": [1.1, 1.1, 1.1, 1.6], "900 K": [1.2, 1.2, 1.3, 1.6]}, "highest_power_factor_over_relaxation_time_1e10_W_per_m_K2_s": {"300 K": 5.4, "600 K": 17, "900 K": 30}, "doping_at_that_power_factor_per_cm3": {"300 K": 6e+19, "600 K": 1e+21, "900 K": 1e+21}, "seebeck_coefficient_at_that_power_factor_microvolt_per_K": {"300 K": 166, "600 K": 91, "900 K": 125}, "with_a_coefficient_of_at_least_100_microvolt_per_K": {"highest_power_factor_over_relaxation_time_1e10_W_per_m_K2_s": {"600 K": 15}, "doping_at_that_power_factor_per_cm3": {"600 K": 7e+20}, "seebeck_coefficient_at_that_power_factor_microvolt_per_K": {"600 K": 100}}, "gap_of_these_bands_eV": 1.64}, "structure": {"cell": {"a": 4.389, "c": 9.609}, "sites": [["Ag", "2c", 0.5, 0, 0], ["Ba", "1a", 0, 0, 0.3124], ["Ba", "1b", 0.5, 0.5, 0.6223], ["Te", "1a", 0, 0, 0.8064], ["S", "1b", 0.5, 0.5, 0.1673], ["F", "2c", 0.5, 0, 0.4706]], "relaxed_in": "r²SCAN", "starting_structure": "a calculated one from the Open Quantum Materials Database"}, "ground_state": {"method": "r²SCAN", "program": "dft", "energy_above_hull_meV_per_atom": 12, "magnetic_order": "none"}, "notes_on_the_results": {"notes": ["The bands have a gap of 1.64 eV, against a gap of 1.79 eV without spin–orbit coupling.", "Within 0.3 eV of their top, the valence bands have maxima at Γ (one valley) and at Γ (one valley, 0.27 eV lower).", "The sums count the calculated bands' states within 1.2 eV of the band edges, with BoltzTraP2's limit on the Fermi function's argument (fd._FD_XMAX) set to 60. For the second set, our script finds the mean squared velocity at each energy in bins of 0.005 meV, on up to eight randomly shifted k-meshes.", "BoltzTraP2 interpolated the bands from 407 k-points that symmetry leaves distinct, and misses further points near the edges by about 1 meV. The crystal's lattice planes lie up to 9.6 Å apart, so each k-point near a band edge was put on a line of 16 across the zone, at right angles to those planes. As a check, the sums were repeated with lines of half as many, and with a Fourier series that is smoother from one line to the next, each time with other random shifts. That changes the given tables of Seebeck coefficients and conductivities by 3% or less, with a coefficient's size taken as at least 86 μV/K and at most 500.", "The undoped values hang on the gap, and the coefficient above all on the assumption that electrons and holes have the same relaxation time. At 900 K they hold only for a perfect crystal, since a real one's defects can outnumber so few carriers. At 300 and 600 K so few carriers cross the gap that they aren't given.", "The values without an axis are for grains of all orientations side by side. It can conduct under 5% as well along c as it does at best, so the coefficient there is of little use.", "The highest power factor is sought among the dopings of 10¹⁷ to 10²¹ per cm³ that give the coefficient the carriers' own sign, and leave the Fermi level within 0.5 eV of the gap. At 600 and 900 K it is still rising at one of those limits. At 600 K its coefficient is under 100 μV/K in size, so the carriers' own conduction of heat would leave a poor thermoelectric."]}, "run_times": {"this_property": ["r²SCAN+SOC single point with band energies, 3 runs (8 atoms, 64 k-points): from 21 s (bands at 30 k-points) to 27 s (bands at 76 k-points) on 16 vCPUs (Intel Xeon), summing to 70 s.", "r²SCAN+SOC single point with band energies, 2 runs (8 atoms, 64 k-points): 94 s (bands at 134 k-points) and 3.3 min (bands at 135 k-points) on 4 vCPUs (Intel Xeon).", "BoltzTraP2, band interpolation and Boltzmann transport, 3 runs (8 atoms, 10 bands): from 19 s (407 irreducible k-points) to 23 s (223 irreducible k-points) on 4 vCPUs (AMD EPYC), summing to 63 s.", "BoltzTraP2, band interpolation and search for valleys (8 atoms, 10 bands, 144 irreducible k-points): 3 s on 4 vCPUs (AMD EPYC).", "Together these used 42 vCPU-minutes."]}}